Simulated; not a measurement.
{"formula": "HoFe2Ge2", "space_group": "I4/mmm", "property": "surface energy and work function", "of": {"face": "(0 0 1)", "terminations": ["Ho, with Ge at 1.23 Å beneath it as cut", "Ge, with 2 Fe at 1.48 Å beneath it as cut"]}, "method": {"name": "r²SCAN on a slab", "program": "our DFT code", "known_error": "In our r²SCAN tests on four faces of Fe and Ni, work functions were 0.25 to 1.0 eV too low, and Fe's mean surface energy matched measurement; other magnets' are untested."}, "notes": ["The slab was started in the crystal's magnetic order, and no other was tried at the face.", "The surface stress is rough: in our test on one face of a metal, it went from 0.8 to 1.9 N/m with the mesh and the thickness.", "The moments are sizes, for each element's outermost atoms, however deep those lie. Each is within a sphere whose radius is about 0.4 of its atom's shortest bond, so a change in that bond at the face changes the value by that alone.", "The cut breaks 26.3 Ho–Fe (3.34 Å), 26.3 Ho–Ge (3.02 Å) and 6.6 Ge–Ge (2.47 Å) bonds per nm², for the two new faces together.", "The slab's two sides differ, so its energy and stress are their means, and any pair of numbers is in the order of the terminations.", "The slab is bare and stoichiometric. A learned potential (PET-OMat) chose its cut and starting positions, from which r²SCAN relaxed it, with its middle held. A reconstruction may have been missed, and no other thickness was tried.", "The remaining notes are on the crystal's structure and ground state.", "Ho is calculated as trivalent, with its 4f electrons held in the core, so their moment and levels are left out. Its PAW file is pslibrary's, regenerated with an added f projector that was set by agreement with VASP.", "r²SCAN can give a metal moments that are too large, or that the real one lacks, and can choose the wrong order."], "structure": {"cell": {"a": 3.899, "c": 10.855}, "sites": [["Ho", "2a", 0, 0, 0], ["Fe", "4d", 0, 0.5, 0.25], ["Ge", "4e", 0, 0, 0.3864]], "relaxed_in": "r²SCAN", "starting_structure": "a calculated one from the Materials Project", "slab": {"atoms": 10, "thickness_A": 10.9, "surface_cell": {"a": 3.9, "b": 3.9, "gamma": 90.0}}}, "values": {"mean_surface_energy_J_per_m2": 1.68, "work_function_eV": [2.56, 4.6], "mean_tensile_surface_stress_averaged_over_directions_N_per_m": 0.1, "outer_atoms_move_out_from_slab_middle_A": [{"Ho": -0.39}, {"Ge": -0.14}], "moment_within_spheres_of_topmost_atoms_μB": [{"Fe": 2.83}, {"Fe": 2.5}], "their_moment_within_spheres_in_the_crystal_μB": [{"Fe": 2.76}, {"Fe": 2.76}]}, "ground_state": {"method": "r²SCAN", "program": "our DFT code", "energy_above_hull_meV_per_atom": 0, "magnetic_order_without_4f_moments": "ferromagnetic"}, "notes_on_the_results": {"notes": ["Another cut of this face gives 1.64 J/m²."]}, "run_times": {"this_property": ["The learned potential PET-OMat, first guess at the structure, which DFT may not use (5 atoms): 8 s on 4 vCPUs (Intel Xeon).", "The learned potential PET-OMat, screening and relaxations of candidate slabs, 3 runs (at most 96 atoms): from 32 s (1 face) to 2.1 min (12 faces) on 16 vCPUs (AMD EPYC), summing to 3.2 min.", "Our DFT code, r²SCAN relaxation in a fixed cell, 5 runs (spin-polarised, cell with vacuum): from 21 s (10 atoms, 100 k-points, 5 steps) to 2.2 min (30 atoms, 40 k-points, 5 steps) on 16 vCPUs (AMD EPYC), summing to 6.6 min.", "Our DFT code, r²SCAN single point, 7 runs (spin-polarised): from 18 s (5 atoms, 3,528 k-points) to 2.9 min (15 atoms, 196 k-points, cell with vacuum) on 16 vCPUs (AMD EPYC), summing to 9.7 min.", "Our DFT code, r²SCAN single point, 3 runs (spin-polarised): from 63 s (5 atoms, 2,352 k-points) to 2.4 min (5 atoms, 2,450 k-points) on 4 vCPUs (AMD EPYC), summing to 4.9 min.", "Together these used 5.5 vCPU-hours.", "These runs were for 5 cuts of its faces together."]}}